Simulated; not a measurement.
{"formula": "SrY2Pt9", "space_group": "R-3m", "property": "optical response and colour of a metal", "method": {"name": "r²SCAN", "program": "dft", "known_error": "In our tests on 21 metals, its reflectance near 633 nm missed the measured one by 4 percentage points in the median, but by 19 to 28 in copper, TiN and AuAl₂, and in an earlier test by 38 in VN."}, "notes": ["The spectrum is that of independent particles, without local fields or spin–orbit coupling. The free electrons' damping isn't calculated, but taken as 0.1 eV. The transitions between bands are smeared by 0.1 eV, and their lifetimes, which would smooth peaks and dips, are left out.", "A reflectance is a flat surface's at normal incidence, and the colour is that of its mirror reflection in daylight. They and ε are means over polarisations. The film is free-standing and has that mean ε, and the sunlight is AM1.5G. The sphere is far smaller than the wavelength, and a value for a range is a mean over photon energy.", "The lowest plasmon is taken as the first energy at which ε₁ rises through zero with an ε₂ under 2, or under 5 if that zero is sharp."], "values": {"unscreened_plasma_energy_of_free_electrons_eV": 3.61, "least_unscreened_plasma_energy_over_polarisations_eV": 2.81, "polarisation_of_plasmon_and_onset": "across c", "lowest_plasmon_eV": null, "interband_onset_eV": null, "reflectance_percent": {"450 nm": 55, "550 nm": 60, "633 nm": 63, "650 nm": 62}, "permittivity_at_633_nm": {"ε1": -7.2, "ε2": 25}, "interband_ε2": {"0.5 eV": 76, "0.75 eV": 52, "1 eV": 36, "1.25 eV": 41, "1.5 eV": 33, "2 eV": 24, "3 eV": 13, "5 eV": 5.6}, "plasmonic_quality_−ε1/ε2_at_633_nm": 0.28, "colour_CIELAB": {"L*": 82, "a*": 0, "b*": 5, "C*": 5}, "sunlight_absorbed_by_an_opaque_piece_percent": 37, "daylight_through_a_10_nm_film_percent": 21, "width_of_hyperbolic_range_eV": 0.0, "absorption_of_a_small_sphere_in_water_um2_per_um3": {"400 to 700 nm": 15, "700 to 1350 nm": 4.5}, "mean_interband_ε2_from_800_to_2500_nm": 44}, "structure": {"cell": {"a": 5.426, "c": 26.317}, "sites": [["Sr", "3a", 0, 0, 0], ["Y", "6c", 0, 0, 0.14], ["Pt", "3b", 0, 0, 0.5], ["Pt", "6c", 0, 0, 0.3324], ["Pt", "18h", 0.1642, 0.8358, 0.2476]], "relaxed_in": "r²SCAN", "starting_structure": "a calculated one from the Alexandria database"}, "ground_state": {"method": "r²SCAN", "program": "dft", "energy_above_hull_meV_per_atom": 33, "magnetic_order": "none"}, "notes_on_the_results": {"notes": ["The free electrons' plasma energy is 3.61 eV (4.0 across c and 2.8 along c). The plasmon is given for light polarised across c, where the crystal conducts best. That polarisation's ε₁ first rises through zero at 1.53 eV, but with an ε₂ of 22 that is too damped to count as a plasmon. That polarisation has no plasmon up to 24 eV.", "Up to 8 eV, the mean ε₂ of the transitions between bands has a local peak of 5.3 at 6.6 eV. For light polarised across c, the ε₂ of the transitions between bands is already over 1 at 0.3 eV, the lowest energy that is looked at, so no onset is given.", "At 633 nm, by axis, ε is −0.58 + 24i across c and −20 + 27i along c. Depending on the polarisation, it reflects 57% across c and 74% along c, a contrast of 17 points.", "The absorption of a small sphere of it in water has no strong, clear peak between 0.5 and 5 eV, but rises to 85 μm² per μm³ by 5 eV. The sphere's plasmon needs ε₁ near −3.5 and a small ε₂.", "From 0.48 eV to 1.31 eV, ε₁ is negative for one polarisation and positive for another, and that is the widest of several such stretches. But to count as hyperbolic it has to be larger in size than ε₂ in both, and no such range is 0.05 eV wide. Within that stretch it comes nearest at 1.00 eV, where ε is −13 + 29i across c and 20 + 55i along c."]}, "run_times": {"this_property": ["r²SCAN single point with independent-particle optics (12 atoms, 256 k-points, 225 bands, k·p interpolation between the k-points): 3.2 min on 4 vCPUs (Intel Xeon)."]}}